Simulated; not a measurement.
{"material": "amorphous SiO₂/largely crystalline HfO₂ with an oxide layer of 75% Po and 25% Ra", "family": "dipole layers between amorphous silica and largely crystalline hafnia", "design": {"dopant": "Ra", "codopant": "Po", "share": 75}, "added_cations_1e14_per_cm2": {"Po": 5.44, "Ra": 1.81}, "method": "Learned potentials made this structure. NEP89 quenched the two films, and PET-MAD relaxed them, and then, with every mass set to 25 u, melted the middle of the stack at 5000 K, held it at 3200 K for 4.5 ps, cooled it to 1400 K in 9 ps and then to 100 K, and relaxed it. r²SCAN at 500 eV (PAW, Γ point, dipole correction) then relaxed it for up to 12 steps, towards 0.12 eV/Å. Atoms tagged 0 stayed where the potentials put them, and those tagged 2 moved as one body. The undoped stacks' and crystalline oxides' values were calculated beforehand in the DFT code, with the same PAW files. A threshold shift is the vacuum step of a blank, which is the same stack with a layer of HfO₂, less this stack's.", "check_against_measurements": "This method missed its check: for six elements, differences between mean shifts were 0.32 V off, where 0.25 was allowed and predicting no change gives 0.44. That supports a large change's direction, and not its size. The other quantities are unchecked. No measured shift was compared for Po. No measured shift was compared for Ra.", "limits": "There is no silicon channel, gate metal or fixed charge, and the layer was put at the interface by hand. The potentials have no explicit long-range electrostatics. PET-MAD's energies favour large dipoles more than r²SCAN's do, so it probably exaggerates differences between layers. The slab's free faces can set its gap. The melt's height is fixed by an assumed volume for each oxide, which the added thickness mostly repeats.", "note": "This is one small glass. Its step scatters from glass to glass by 0.6 to 1.2 V, depending on the layer, so only the mean of many is a prediction. A state's shares are as the DFT code divides it among the atoms, and another division would give other shares.", "zero_of_the_shifts": "The blank only adds HfO₂ to HfO₂, which should shift nothing, yet its vacuum step lies 0.26 ± 0.05 V from that of the stack with no layer, for an unknown cause. So the zero of these shifts is unsure by about that much, and those from the blank were mostly more negative than the measured ones.", "threshold_shift_of_all_cells_V": {"mean": -1.266, "standard_error": 0.074, "cells": 126, "mean_from_the_stack_with_no_layer": -0.997}, "r2SCAN": {"vacuum_step_hafnia_less_silica_eV": -0.235, "slab_gap_eV": 2.603, "highest_filled_state_shares": {"O": 0.95, "Si": 0.0, "Hf": 0.05, "Ra": 0.0, "Po": 0.0}, "lowest_empty_state_shares": {"O": 0.47, "Si": 0.01, "Hf": 0.03, "Ra": 0.0, "Po": 0.48}, "threshold_shift_V": -1.134, "largest_force_left_eV_per_angstrom": 0.042, "dopants": {"Po": {"effective_coordination_number": 4.26, "oxygen_bond_angstrom": 2.144, "share_of_its_oxygens_on_Si": 0.36, "share_of_its_oxygens_on_Hf": 0.59}, "Ra": {"effective_coordination_number": 6.18, "oxygen_bond_angstrom": 2.804, "share_of_its_oxygens_on_Si": 0.0, "share_of_its_oxygens_on_Hf": 1.0}}, "Si_O_Si_bridges": 43, "oxygens_on_one_Si": 10, "O_O_bonds": 0}, "structure_from_the_learned_potentials": {"cell_angstrom": [10.5, 10.5, 30.0], "elements": "O O Si O O O O Si Si O O Si O O O Si O O Si Si Si O O Si O O O Si O O Si Si O O O O O Si Si O O O Si Si O O Si O O Si O O O O O O O O O Si O Si Si O O O O Si Si O O Si Hf O O O Hf Hf O O O Hf O Hf O Hf Hf O O Hf Hf O O O O Hf O O O O Hf Hf O Hf Hf O O O O O O O O O Hf Hf Hf Hf O O O O O Hf O O Hf O O O O Hf O O O Hf Hf O O O Hf O O O Ra O O O O O Po O O Po Po O Po O O Ra Po O O O O Po", "tags": "1000101110101100011011011111001100111011010100010001010111100101000010001122121211112122222221222112121221121122111212221221111111121222112212211111111111111111111111", "positions_angstrom": [[9.824, 5.383, 15.052], [0.514, 7.755, 8.174], [7.578, 5.099, 6.213], [5.448, 2.96, 7.567], [1.909, 3.859, 16.244], [6.96, 9.418, 5.996], [8.037, 7.58, 10.772], [8.543, 5.513, 14.055], [2.838, 0.403, 9.755], [1.35, 4.02, 5.628], [4.592, 7.079, 14.215], [0.034, 3.964, 6.613], [1.675, 1.357, 10.378], [8.038, 9.29, 12.772], [3.249, 5.728, 5.859], [6.077, 6.374, 8.466], [7.47, 6.648, 5.639], [9.992, 6.153, 10.057], [1.074, 2.598, 11.244], [3.808, 7.034, 6.623], [6.333, 3.618, 13.357], [7.83, 4.046, 13.885], [5.039, 7.69, 5.794], [9.261, 1.437, 10.26], [10.095, 2.781, 10.577], [7.693, 1.774, 10.326], [5.351, 1.276, 10.941], [5.18, 4.941, 10.803], [6.71, 7.757, 7.9], [0.316, 5.029, 7.804], [6.532, 0.707, 9.956], [4.972, 1.159, 12.534], [4.504, 6.445, 7.997], [2.979, 3.756, 7.7], [8.301, 0.212, 18.476], [3.422, 10.054, 10.999], [9.063, 6.04, 12.618], [4.164, 3.02, 8.524], [9.402, 6.958, 11.316], [10.272, 8.273, 11.846], [4.05, 3.232, 5.376], [1.962, 6.146, 9.687], [5.555, 2.891, 5.961], [9.591, 9.671, 12.458], [9.461, 0.794, 8.807], [3.743, 1.508, 8.932], [9.966, 0.881, 7.277], [6.762, 9.733, 10.508], [0.534, 10.145, 6.965], [2.902, 4.169, 6.108], [2.411, 9.718, 8.704], [6.056, 6.028, 10.015], [6.595, 4.036, 5.448], [6.122, 4.301, 11.92], [0.008, 2.388, 7.001], [9.666, 0.321, 11.358], [5.845, 7.84, 12.107], [3.895, 5.667, 11.477], [1.755, 6.297, 12.514], [0.559, 6.25, 8.815], [9.084, 4.483, 6.047], [7.12, 8.625, 11.581], [1.488, 8.949, 7.618], [4.577, 3.83, 9.833], [8.576, 0.774, 6.467], [6.12, 1.372, 5.785], [6.996, 5.216, 7.748], [7.029, 0.372, 6.722], [2.266, 5.545, 11.182], [2.605, 8.134, 6.732], [6.599, 0.377, 8.346], [6.583, 7.89, 6.275], [10.32, 3.906, 16.576], [10.177, 8.223, 16.132], [6.498, 5.477, 24.616], [1.579, 0.229, 22.81], [3.814, 3.706, 20.457], [2.69, 8.976, 23.092], [5.884, 7.525, 19.642], [9.355, 3.728, 22.612], [2.943, 6.887, 18.801], [8.824, 6.852, 16.781], [7.365, 8.299, 16.895], [6.875, 1.624, 19.393], [4.055, 1.979, 24.58], [2.418, 5.538, 17.453], [0.103, 0.226, 24.197], [4.109, 0.23, 22.616], [9.304, 1.979, 24.572], [2.692, 1.979, 23.101], [7.94, 5.476, 23.088], [9.302, 5.482, 24.567], [6.499, 8.972, 24.617], [8.062, 5.44, 20.96], [1.246, 1.977, 24.624], [5.354, 0.224, 24.201], [4.106, 3.726, 22.617], [8.05, 9.072, 20.886], [6.404, 5.866, 17.372], [6.825, 3.725, 22.809], [4.035, 7.076, 20.413], [5.353, 7.224, 24.194], [7.592, 6.527, 14.954], [5.353, 3.725, 24.202], [7.941, 1.976, 23.094], [6.037, 1.612, 17.268], [2.748, 5.444, 21.019], [1.576, 3.727, 22.811], [0.398, 5.72, 17.577], [5.169, 2.108, 20.382], [9.353, 7.226, 22.605], [6.826, 0.226, 22.807], [8.595, 4.797, 17.294], [0.362, 2.982, 18.286], [1.99, 2.105, 17.478], [0.101, 3.727, 24.2], [4.601, 0.235, 17.182], [2.69, 5.479, 23.094], [1.245, 5.48, 24.618], [9.357, 0.231, 22.609], [3.215, 0.725, 18.598], [4.104, 7.224, 22.61], [6.498, 1.973, 24.62], [4.005, 0.361, 20.473], [8.024, 1.884, 20.901], [5.664, 10.303, 19.251], [7.36, 8.871, 19.125], [4.789, 8.878, 16.63], [3.253, 1.195, 16.032], [4.975, 10.153, 13.204], [10.394, 10.029, 13.819], [0.101, 7.226, 24.192], [0.524, 1.84, 15.72], [1.572, 7.227, 22.8], [4.056, 8.975, 24.567], [7.94, 8.976, 23.086], [5.739, 7.242, 16.038], [3.221, 8.989, 20.861], [6.824, 7.226, 22.799], [1.247, 8.974, 24.617], [6.923, 5.669, 19.431], [9.305, 8.978, 24.562], [4.054, 5.48, 24.572], [2.99, 3.761, 18.599], [10.482, 6.121, 20.364], [1.889, 3.972, 11.108], [6.17, 2.008, 13.292], [2.7, 1.923, 20.975], [5.325, 4.222, 14.459], [8.69, 2.418, 16.549], [0.776, 7.785, 14.382], [6.866, 3.596, 18.784], [5.145, 5.206, 20.256], [9.517, 0.417, 16.574], [1.922, 1.004, 14.073], [8.519, 7.132, 18.819], [3.469, 5.368, 14.387], [2.397, 9.092, 14.102], [0.604, 0.389, 17.811], [10.418, 1.05, 20.368], [6.879, 3.648, 16.72], [0.856, 2.256, 12.821], [4.17, 5.669, 16.322], [2.038, 6.601, 15.523], [3.543, 1.855, 12.911], [3.924, 8.536, 12.453]]}, "structure_after_r2SCAN": {"cell_angstrom": [10.5, 10.5, 30.0], "elements": "O O Si O O O O Si Si O O Si O O O Si O O Si Si Si O O Si O O O Si O O Si Si O O O O O Si Si O O O Si Si O O Si O O Si O O O O O O O O O Si O Si Si O O O O Si Si O O Si Hf O O O Hf Hf O O O Hf O Hf O Hf Hf O O Hf Hf O O O O Hf O O O O Hf Hf O Hf Hf O O O O O O O O O Hf Hf Hf Hf O O O O O Hf O O Hf O O O O Hf O O O Hf Hf O O O Hf O O O Ra O O O O O Po O O Po Po O Po O O Ra Po O O O O Po", "tags": "1000101110101100011011011111001100111011010100010001010111100101000010001122121211112122222221222112121221121122111212221221111111121222112212211111111111111111111111", "positions_angstrom": [[10.031, 5.208, 14.771], [0.514, 7.755, 8.174], [7.578, 5.099, 6.213], [5.448, 2.96, 7.567], [2.041, 3.595, 15.986], [6.96, 9.418, 5.996], [8.069, 7.631, 10.667], [8.675, 5.347, 13.895], [2.878, 0.371, 9.772], [1.35, 4.02, 5.628], [4.648, 6.842, 14.104], [0.034, 3.964, 6.613], [1.721, 1.295, 10.452], [8.122, 9.21, 12.767], [3.249, 5.728, 5.859], [6.077, 6.374, 8.466], [7.47, 6.648, 5.639], [9.968, 6.107, 9.998], [1.112, 2.567, 11.262], [3.808, 7.034, 6.623], [6.454, 3.511, 13.25], [7.984, 3.875, 13.701], [5.039, 7.69, 5.794], [9.272, 1.423, 10.267], [10.134, 2.746, 10.587], [7.706, 1.779, 10.331], [5.334, 1.268, 10.907], [5.209, 4.933, 10.782], [6.71, 7.757, 7.9], [0.316, 5.029, 7.804], [6.543, 0.714, 9.953], [4.994, 1.138, 12.51], [4.504, 6.445, 7.997], [2.979, 3.756, 7.7], [8.405, -0.161, 18.248], [3.465, 9.963, 10.976], [9.056, 5.99, 12.47], [4.164, 3.02, 8.524], [9.398, 6.954, 11.224], [10.321, 8.219, 11.762], [4.05, 3.232, 5.376], [1.963, 6.151, 9.679], [5.555, 2.891, 5.961], [9.664, 9.609, 12.42], [9.461, 0.794, 8.807], [3.743, 1.508, 8.932], [9.966, 0.881, 7.277], [6.766, 9.76, 10.555], [0.534, 10.145, 6.965], [2.902, 4.169, 6.108], [2.411, 9.718, 8.704], [6.07, 6.046, 10.018], [6.595, 4.036, 5.448], [6.158, 4.242, 11.856], [0.008, 2.388, 7.001], [9.673, 0.281, 11.337], [5.929, 7.817, 12.134], [3.915, 5.646, 11.454], [1.758, 6.211, 12.48], [0.559, 6.25, 8.815], [9.084, 4.483, 6.047], [7.171, 8.618, 11.57], [1.488, 8.949, 7.618], [4.594, 3.839, 9.811], [8.576, 0.774, 6.467], [6.12, 1.372, 5.785], [6.996, 5.216, 7.748], [7.029, 0.372, 6.722], [2.289, 5.499, 11.143], [2.605, 8.134, 6.732], [6.599, 0.377, 8.346], [6.583, 7.89, 6.275], [10.427, 3.546, 16.262], [10.243, 7.998, 16.016], [6.555, 5.041, 24.429], [1.636, -0.207, 22.623], [3.853, 3.292, 20.291], [2.747, 8.54, 22.905], [5.916, 7.145, 19.466], [9.413, 3.291, 22.425], [2.926, 6.544, 18.669], [8.984, 6.514, 16.684], [7.478, 7.958, 16.775], [6.953, 1.27, 19.208], [4.113, 1.543, 24.394], [2.439, 5.222, 17.315], [0.161, -0.21, 24.011], [4.166, -0.206, 22.429], [9.362, 1.543, 24.385], [2.75, 1.543, 22.914], [7.997, 5.04, 22.902], [9.36, 5.046, 24.381], [6.557, 8.536, 24.43], [8.053, 4.983, 20.779], [1.304, 1.541, 24.438], [5.412, -0.213, 24.014], [4.164, 3.29, 22.43], [8.11, 8.697, 20.686], [6.506, 5.47, 17.177], [6.883, 3.288, 22.623], [4.071, 6.663, 20.25], [5.41, 6.788, 24.008], [7.721, 6.299, 14.821], [5.411, 3.289, 24.015], [7.999, 1.54, 22.907], [6.134, 1.251, 17.059], [2.803, 5.016, 20.831], [1.634, 3.291, 22.624], [0.425, 5.41, 17.349], [5.24, 1.735, 20.153], [9.411, 6.79, 22.418], [6.883, -0.211, 22.62], [8.683, 4.44, 16.848], [0.409, 2.686, 17.976], [2.08, 1.777, 17.311], [0.158, 3.291, 24.013], [4.686, -0.1, 16.985], [2.747, 5.042, 22.908], [1.303, 5.043, 24.432], [9.415, -0.206, 22.423], [3.298, 0.376, 18.394], [4.161, 6.788, 22.424], [6.556, 1.537, 24.434], [4.08, -0.04, 20.282], [8.09, 1.452, 20.702], [5.742, 9.933, 19.038], [7.396, 8.478, 18.963], [4.911, 8.557, 16.431], [3.327, 0.901, 15.832], [4.947, 10.134, 13.205], [10.498, 9.944, 13.748], [0.158, 6.79, 24.005], [0.702, 1.551, 15.51], [1.63, 6.791, 22.613], [4.113, 8.539, 24.38], [7.997, 8.54, 22.9], [5.88, 6.906, 15.895], [3.308, 8.593, 20.664], [6.881, 6.79, 22.612], [1.305, 8.538, 24.43], [6.954, 5.289, 19.268], [9.362, 8.541, 24.375], [4.112, 5.043, 24.385], [3.024, 3.401, 18.408], [10.542, 5.497, 20.266], [1.938, 3.928, 11.034], [6.28, 1.906, 13.212], [2.765, 1.495, 20.77], [5.502, 4.129, 14.397], [8.794, 2.052, 16.224], [0.871, 7.526, 14.284], [7.083, 3.226, 18.552], [5.166, 4.791, 20.002], [9.555, 0.037, 16.442], [1.978, 0.859, 13.96], [8.574, 6.699, 18.671], [3.561, 5.119, 14.324], [2.451, 8.87, 14.046], [0.698, 0.059, 17.571], [10.482, 0.455, 20.211], [6.992, 3.282, 16.514], [0.934, 2.278, 12.844], [4.212, 5.411, 16.231], [2.108, 6.355, 15.384], [3.634, 1.913, 12.917], [3.999, 8.462, 12.474]]}, "run_times": ["melt and quench of 2 cells with the learned potential PET-MAD, 64 runs (166 atoms): 2,063 to 6,003 s each on 4 vCPUs (AMD EPYC, Intel Xeon).", "r²SCAN relaxation, 128 runs (166 atoms): 557 to 3,109 s each on 16 vCPUs (AMD EPYC, Intel Xeon).", "HSE06 single point, 4 runs (166 atoms): 847 to 1,569 s each on 16 vCPUs (AMD EPYC, Intel Xeon)."]}